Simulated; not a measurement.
{"formula": "Sr2N2S", "space_group": "C2/c", "property": "Bader charges", "method": {"name": "r²SCAN, with Bader's analysis of the density", "program": "our DFT code", "known_error": "In our tests on over 100 crystals, our DFT code's and VASP's mean charges of an element differed by 0.01 e in the median, and by about 0.3 e at most, in perchlorates, where our DFT code's match a calculation with all the electrons."}, "notes": ["A Bader charge is not an oxidation state: in a salt it's usually smaller, and in an alloy it also counts how the atoms share the space.", "Our own script averages the atoms' charges, and gives any maximum of the density on a bond between two like atoms of a non-metal or metalloid to those atoms.", "The remaining notes are on the crystal's structure and ground state.", "r²SCAN can choose the wrong magnetic order, or give one to a crystal that really has none."], "caution": "The crystal's structure or ground state is in some doubt; see the notes after the results.", "structure": {"cell": {"a": 14.06, "b": 4.204, "c": 7.16, "beta": 103.03}, "sites": [["Sr", "8f", 0.1293, 0.2182, 0.1393], ["N", "8f", 0.2268, 0.3558, 0.5317], ["S", "4e", 0, 0.7298, 0.25]], "relaxed_in": "r²SCAN", "starting_structure": "a calculated one from the Alexandria database"}, "values": {"mean_charges_e": {"Sr": 1.53, "N": -0.76, "S": -1.53}, "mean_basin_volumes_Å3": {"Sr": 18.3, "N": 16.1, "S": 34.3}}, "ground_state": {"method": "r²SCAN", "program": "our DFT code", "energy_above_hull_meV_per_atom": 40, "magnetic_order": "antiferromagnetic"}, "notes_on_the_results": {"notes": ["The remaining notes are on the crystal's structure and ground state.", "In its magnetic order, a distortion shifts atoms by up to 0.02 Å, which is averaged out in the structure that is given.", "Where a spin is spread over several atoms, as here, the gap in r²SCAN was typically about half of HSE06's in our tests."]}, "run_times": {"this_property": ["Our DFT code, r²SCAN single point with Bader charges (20 atoms, 144 k-points, spin-polarised): 62 s on 16 vCPUs (AMD EPYC)."]}}